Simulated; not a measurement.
{"formula": "ZnAuF5", "space_group": "P-1", "property": "lattice thermal conductivity", "of": {"temperature_K": 300}, "method": {"name": "the phonons' Boltzmann equation with three-phonon, four-phonon and isotope scattering, and wave-like tunnelling between branches, on forces from r²SCAN", "program": "The DFT code, phono3py 4.13 and FourPhonon 1.3, with our own scripts for the force constants", "known_error": "In our test of r²SCAN near 300 K on 7 crystals with such strongly damped phonons, it was typically a factor of 1.4 from the measured value, and mostly too low."}, "notes": ["The crystal is taken as perfectly ordered, and any mixing of its elements on one kind of site, as in a solid solution, would usually lower the conductivity, and greatly if their masses differ widely.", "The conductivity is a mean over directions, for the perfect lattice as it is at 0 K, whether or not that survives to this temperature.", "The force constants were fitted to the forces in 206 randomly displaced supercells, with Born charges found by perturbation theory with r²SCAN.", "The strongest bonds set the cubic forces' share, which says little of a loosely held atom.", "The carriers' medians are weighted by the heat that each mode carries, and that of the free path needn't be the product of the other two. These medians follow whichever modes still carry the heat, so more scattering can raise them.", "The carriers' speed along a direction is only its part that way, and the figures that name no direction are of the mean.", "Branches are counted from the lowest at each wavevector.", "The phonons' mesh has 1,485 wavevectors, and a listed mode's share of the heat is that of all its equivalent wavevectors together. The modes nearest Γ also stand for the longer waves that the mesh misses, so their shares, and those of the lowest frequencies, depend on the mesh. The four-phonon rates are sampled at random, so the lifetime and share of a mode that is scattered mostly that way can be far off.", "Tunnelling between branches is in the conductivity, and is left out of the shares of the heat and of the medians.", "An element's sites are numbered in the order in which the structure lists them.", "Wavevectors q are in the reciprocal axes of the conventional cell.", "The values leave out spin–orbit coupling.", "The remaining notes are on the crystal's structure and ground state.", "In our tests on compounds of Rh, Ir, Pd, Pt or Au with oxygen or a halogen, the gap in r²SCAN was typically 30 to 50% narrower than HSE06's, which may itself be too wide."], "caution": "Some of these results are doubtful; see the notes after them.", "values": {"conductivity_W_per_m_K": 2.6, "conductivity_by_axis_W_per_m_K": {"a": 2.9, "b": 2.6, "c": 2.8}, "principal_conductivities_W_per_m_K": [1.5, 2.8, 3.4], "isotopically_pure_conductivity_W_per_m_K": 2.6, "conductivity_in_100_nm_grains_W_per_m_K": 2.2, "conductivity_by_axis_within_one_100_nm_grain_W_per_m_K": {"a": 2.5, "b": 2.3, "c": 2.5}, "frequency_below_which_heat_is_carried_in_100_nm_grains_cm-1": {"50%": 52, "90%": 203}, "percent_of_heat_by_the_lowest_three_branches_in_100_nm_grains": 69, "lattice_thermal_diffusivity_mm2_per_s": 1.0, "isochoric_heat_capacity_MJ_per_m3_K": 2.52, "heat_carriers": {"median_free_path_nm": 9.2, "median_speed_km_per_s": 2.1, "median_lifetime_ps": 4.8, "percent_of_heat_capacity_that_carries_half_the_heat": 2.4}, "heat_carriers_along_the_best_direction": {"median_speed_km_per_s": 1.8, "median_lifetime_ps": 5.3, "percent_of_heat_capacity_that_carries_half_the_heat": 1.4}, "heat_carriers_along_the_worst_direction": {"median_speed_km_per_s": 1.2, "median_lifetime_ps": 4.9, "percent_of_heat_capacity_that_carries_half_the_heat": 1.5}, "frequency_below_which_heat_is_carried_cm-1": {"50%": 47, "90%": 182}, "percent_of_heat_by_frequency_cm-1": {"0 to 50": 54, "50 to 100": 25, "100 to 150": 8, "150 to 200": 5, "200 to 250": 3, "250 to 300": 2, "over 300": 4}, "percent_of_heat_by_branch": {"1": 25, "2": 27, "3": 22, "4": 5, "5": 3, "6": 3, "7 to 21": 16}, "modes_that_carry_the_most_heat": [{"branch": 3, "at": "q = (0, 1/11, 0)", "equivalent_wavevectors": 2, "frequency_cm-1": 16, "speed_km_per_s": 3.7, "lifetime_ps": 34, "percent_of_heat": 2.1}, {"branch": 3, "at": "q = (0, 0, 1/9)", "equivalent_wavevectors": 2, "frequency_cm-1": 23, "speed_km_per_s": 3.9, "lifetime_ps": 18, "percent_of_heat": 1.4}, {"branch": 1, "at": "q = (0, 1/11, 0)", "equivalent_wavevectors": 2, "frequency_cm-1": 10, "speed_km_per_s": 2.0, "lifetime_ps": 60, "percent_of_heat": 1.1}, {"branch": 3, "at": "q = (1/15, −1/11, 0)", "equivalent_wavevectors": 2, "frequency_cm-1": 29, "speed_km_per_s": 3.8, "lifetime_ps": 14, "percent_of_heat": 0.9}, {"branch": 1, "at": "q = (1/15, 0, 0)", "equivalent_wavevectors": 2, "frequency_cm-1": 7, "speed_km_per_s": 1.5, "lifetime_ps": 90, "percent_of_heat": 0.9}, {"branch": 2, "at": "q = (0, 1/11, 0)", "equivalent_wavevectors": 2, "frequency_cm-1": 15, "speed_km_per_s": 3.1, "lifetime_ps": 20, "percent_of_heat": 0.9}, {"branch": 3, "at": "q = (1/15, 0, 0)", "equivalent_wavevectors": 2, "frequency_cm-1": 27, "speed_km_per_s": 3.9, "lifetime_ps": 13, "percent_of_heat": 0.9}, {"branch": 2, "at": "q = (0, 0, 1/9)", "equivalent_wavevectors": 2, "frequency_cm-1": 19, "speed_km_per_s": 3.1, "lifetime_ps": 17, "percent_of_heat": 0.9}], "heat_capacity_weighted_anharmonic_linewidth_percent_of_frequency": 5.8, "cubic_forces_at_classical_thermal_displacements_percent_of_harmonic": 18, "four_phonon_percent_of_heat_carrying_phonons_scattering": 18, "tunnelling_percent_of_conductivity": 14}, "structure": {"cell": {"a": 3.826, "b": 4.987, "c": 5.479, "alpha": 91.11, "beta": 98.07, "gamma": 109.31}, "sites": [["Zn", "1a", 0, 0, 0], ["Au", "1g", 0, 0.5, 0.5], ["F", "1d", 0.5, 0, 0], ["F", "2i", 0.1414, 0.3699, 0.8165], ["F", "2i", 0.1875, 0.2345, 0.3429]], "relaxed_in": "r²SCAN", "starting_structure": "a calculated one, made by putting other elements into a structure from the Materials Project or the Crystallography Open Database and relaxing it with the learned potential PET-OMat"}, "ground_state": {"method": "r²SCAN", "program": "dft", "energy_above_hull_meV_per_atom": 11, "magnetic_order": "none"}, "notes_on_the_results": {"notes": ["The direction of the lowest principal value lies 33° from the normal to a and c.", "The conductivity would be 22% higher without four-phonon scattering, and 1% lower in the relaxation-time approximation.", "Our own correction for the longest sound waves, which phono3py's mesh samples poorly, gives 7% of the conductivity.", "The grains' walls are taken to scatter every phonon. The conductivity in grains includes 0.35 W/(m K) of tunnelling, which was calculated again with the walls' scattering added to the modes' widths. The values by axis within one grain include tunnelling.", "Tunnelling isn't calculated again for the mean values without four-phonon scattering and with one isotope of each element, but is held at 0.35 W/(m K).", "By the fitted force constants, the lowest optical mode at Γ is 99 cm⁻¹, moving the atoms mostly along a, with 59% of its kinetic energy on Zn, 25% on Au and 16% on F (14% on F1); and the lowest mode of the waves that double the cell, at q = (1/2, 1/2, 1/2), is 28 cm⁻¹, with 100% of its kinetic energy on F (49% on F2 and 26% on F1). Under 40 cm⁻¹ the fit can be off by tens of cm⁻¹, and can hide a weak instability. A mode can be low because its atoms are heavy, so these shares needn't show which atom is held most loosely.", "At 300 K its phonons are strongly damped. Heat then also shifts their frequencies, which is left out, and can change the value by a third or more.", "In its harmonic spectrum, by frozen waves, a mode at Γ or on the zone's boundary is too soft, beside the calculation's noise, to be sure of its frequency or that it's real."]}, "run_times": {"this_property": ["Drawing of randomly displaced supercells: 2 s on 4 vCPUs (AMD EPYC).", "r²SCAN single point, 210 runs: from 6 s (28 atoms, 2×2×2 k-mesh) to 27 s (35 atoms, 12 k-points) on 4 vCPUs (AMD EPYC), summing to 45 min.", "r²SCAN DFPT permittivity and Born charges with their ground state (7 atoms, 168 k-points, further k-points of its own for the field's response): 23 s on 16 vCPUs (AMD EPYC).", "phono3py and FourPhonon, phonon Boltzmann transport with three-phonon scattering and randomly sampled four-phonon processes, after a fit of force constants to given forces (7 atoms, 1,485 three-phonon q-points): 8.6 min on 16 vCPUs (AMD EPYC).", "Together these used 5.4 vCPU-hours."]}}